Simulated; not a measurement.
{"formula": "C5H22B11NSn", "space_group": "P-1", "property": "Bader charges", "method": {"name": "r²SCAN+rVV10, with Bader's analysis of the density", "program": "our DFT code", "known_error": "In our tests on over 100 crystals, our DFT code's and VASP's mean charges of an element differed by 0.01 e in the median, and by about 0.3 e at most, in perchlorates, where our DFT code's match a calculation with all the electrons."}, "notes": ["Sites are numbered by element in the order of the structure's list, and are given only where an element's atoms differ by 0.05 e or more.", "A Bader charge is not an oxidation state: in a salt it's usually smaller, and in an alloy it also counts how the atoms share the space.", "Our own script averages the atoms' charges, and gives any maximum of the density on a bond between two like atoms of a non-metal or metalloid to those atoms.", "The values leave out spin–orbit coupling.", "The remaining notes are on the crystal's structure and ground state.", "In a crystal of molecules, the gap in r²SCAN+rVV10 was typically 35 to 45% narrower than by G₀W₀ in our tests."], "structure": {"cell": {"a": 7.001, "b": 9.484, "c": 11.275, "alpha": 86.33, "beta": 87.89, "gamma": 70.28}, "sites": [["N", "2i", 0.0985, 0.1189, 0.2039], ["H", "2i", 0.0431, 0.5896, 0.8776], ["H", "2i", 0.0359, 0.8392, 0.0885], ["H", "2i", 0.0977, 0.1115, 0.657], ["H", "2i", 0.0858, 0.3429, -0.0125], ["H", "2i", 0.0922, 0.5739, 0.2631], ["H", "2i", 0.117, 0.8646, 0.6618], ["H", "2i", 0.1188, 0.6904, 0.7273], ["H", "2i", 0.1274, 0.2453, 0.4653], ["H", "2i", 0.2142, 0.4005, 0.0942], ["H", "2i", 0.1786, 0.4044, 0.393], ["H", "2i", 0.19, 0.651, 0.4986], ["H", "2i", 0.2018, 0.9851, 0.465], ["H", "2i", 0.2504, 0.9207, 0.8518], ["H", "2i", 0.2612, 0.7421, 0.9143], ["H", "2i", 0.2475, 0.3478, 0.812], ["H", "2i", 0.3397, 0.2168, 0.3649], ["H", "2i", 0.3334, 0.1224, 0.0972], ["H", "2i", 0.4175, 0.7551, 0.7905], ["H", "2i", 0.4255, 0.5702, 0.0823], ["H", "2i", 0.4354, 0.8886, 0.0508], ["H", "2i", 0.4556, 0.013, 0.7254], ["H", "2i", 0.4746, 0.5552, 0.6719], ["Sn", "2i", 0.4323, 0.2858, 0.5717], ["B", "2i", 0.0779, 0.8394, 0.3166], ["B", "2i", 0.1571, 0.8083, 0.1659], ["B", "2i", 0.1907, 0.654, 0.2693], ["B", "2i", 0.206, 0.9514, 0.24], ["B", "2i", 0.248, 0.7001, 0.4096], ["B", "2i", 0.2565, 0.8954, 0.3905], ["B", "2i", 0.3863, 0.6522, 0.1625], ["B", "2i", 0.3939, 0.838, 0.144], ["B", "2i", 0.4171, 0.3009, 0.7744], ["B", "2i", 0.4485, 0.5767, 0.3086], ["B", "2i", 0.4628, 0.895, 0.2771], ["C", "2i", 0.1018, 0.3453, 0.0836], ["C", "2i", 0.1061, 0.8047, 0.7461], ["C", "2i", 0.1841, 0.1887, 0.1299], ["C", "2i", 0.243, 0.2899, 0.4297], ["C", "2i", 0.2682, 0.8061, 0.8314]], "relaxed_in": "r²SCAN+rVV10", "starting_structure": "a measured one from the Crystallography Open Database"}, "values": {"mean_charges_e": {"N": -1.51, "H": -0.25, "Sn": 1.14, "B": 0.48, "C": 0.1}, "charges_of_unlike_sites_e": {"H1": 0.06, "H2": -0.62, "H3": -0.62, "H4": 0.1, "H5": -0.63, "H6": 0.07, "H7": 0.04, "H8": 0.1, "H9": 0.09, "H10": 0.1, "H11": -0.64, "H12": -0.62, "H13": 0.04, "H14": 0.04, "H15": -0.63, "H16": 0.06, "H17": 0.13, "H18": 0.02, "H19": -0.62, "H20": -0.62, "H21": -0.63, "H22": -0.64, "B1": 0.59, "B2": 0.56, "B3": 0.56, "B4": 0.4, "B5": 0.39, "B6": 0.42, "B7": 0.58, "B8": 0.56, "B9": 0.43, "B10": 0.39, "B11": 0.41, "C1": -0.04, "C2": 0.31, "C3": 0.68, "C4": -0.43, "C5": -0.02}, "mean_basin_volumes_Å3": {"N": 12.0, "H": 8.5, "Sn": 22.5, "B": 6.9, "C": 10.2}}, "ground_state": {"method": "r²SCAN+rVV10", "program": "our DFT code", "energy_above_hull_meV_per_atom": 126, "magnetic_order": "none"}, "notes_on_the_results": {"notes": ["The remaining notes are on the crystal's structure and ground state.", "Its volume ends 5% smaller than in the measured structure from which it began. The calculation leaves out thermal and zero-point expansion."]}, "run_times": {"this_property": ["Our DFT code, r²SCAN+rVV10 single point with Bader charges (80 atoms, 72 k-points): 67 s on 16 vCPUs (AMD EPYC)."]}}